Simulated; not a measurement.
{"material": "amorphous Ti₀.₆Sc₀.₄O₁.₈ on 4H-SiC", "family": "amorphous insulators on GaN and silicon carbide", "design": {"channel": "4H-SiC", "host": "Ti", "guest": "Sc", "share": 0.4, "nitrogen": 0}, "what": "one cell of amorphous Ti₀.₆Sc₀.₄O₁.₈", "formula": "Sc16Ti24O72", "method": "Quenched from the melt with the learned potential PET-MAD, which also gave the vibrations, and relaxed with its cell in r²SCAN (our DFT code). The gap with vibrations is from one snapshot, so its difference from the gap at rest is noisy. A gap is at Γ. It passes over one filled level for every 20 anions, and up to as many empty ones that are spread over fewer than ten atoms. The optical permittivity is from r²SCAN in VASP.", "check_against_measurements": {"summary": "Barriers for holes were compared with 18 photoemission values from three groups, mostly of simple oxides on GaN. A change of insulator within one group's values was 0.63 eV off, against 1.03 eV for predicting no change, but among the metal oxides alone it was hardly better than predicting no change. Barriers for electrons failed the same check (1.6 eV off, no better than no change), and oxynitrides, the interface's own dipole and the other properties are unchecked.", "properties": {"barrier for holes": {"bar": "missed, with an error in a change of 0.63 eV, where 0.5 was allowed and predicting no change gives 1.03", "least_change_taken_as_resolved": "0.65 eV"}}, "failed": {"barrier for electrons": "an error in a change of 1.63 eV, against a bar of 0.50 and 1.60 for predicting no change"}}, "known_limit": "Against 12 measured cases on GaN and SiC, ten of this method's conduction edges were within about 0.8 eV, as often high as low. MgO's was about 3 eV too low, and that of an oxide of Al and Ti 1.5 eV too high. So a change in the barrier for electrons between insulators was no better than predicting none.", "caveats": ["By our own rule, a cell is partly crystallised if its cations' strongest Bragg peak is over half a perfect crystal's. Glassy ones have 0.15 to 0.4 of it, and some lie between.", "The hybrid's gaps of these glasses can miss those of real films by about 2 eV either way. Silica's is 9.9 eV against a measured 8.9 (Afanas'ev and Stesmans, 2000), and MgO's barriers on GaN are 2.3 eV for holes and 0.1 for electrons, against a measured 1.2 and 2.8 (Supardan and colleagues, 2019)."], "quench_ps": 14.4, "partly_crystallised": false, "density_g_cm3": 3.469, "optical_permittivity_zz": 4.397, "gap_ev": {"r2scan": 3.546, "hse06": 4.776, "dielectric_dependent_pbe0": 5.324, "dielectric_dependent_pbe0_with_vibrations": 5.021}, "cations": {"Sc": {"anions_around": 5.812, "median_bond_angstrom": 2.126}, "Ti": {"anions_around": 5.333, "median_bond_angstrom": 1.93}}, "largest_force_left_ev_angstrom": 0.038, "structure_from_learned_potential": {"lattice_angstrom": [[11.311, 0.0, 0.0], [0.0, 11.311, 0.0], [0.0, 0.0, 11.311]], "sites_fractional": [["Sc", 0.2163, 0.1067, 0.5973], ["O", 0.0952, 0.0385, 0.9046], ["Ti", 0.7946, 0.9564, 0.6954], ["O", 0.7186, 0.3467, 0.6831], ["Ti", 0.4864, 0.1599, 0.5162], ["Sc", 0.7167, 0.1796, 0.3826], ["Sc", 0.2718, 0.496, 0.786], ["O", 0.1193, 0.967, 0.5736], ["O", 0.4017, 0.5406, 0.6635], ["O", 0.5215, 0.859, 0.3949], ["O", 0.1198, 0.3209, 0.256], ["Ti", 0.7409, 0.2244, 0.0485], ["Ti", 0.8254, 0.2511, 0.7772], ["O", 0.6356, 0.0972, 0.5312], ["O", 0.829, 0.859, 0.8069], ["O", 0.8235, 0.0976, 0.0543], ["O", 0.284, 0.527, 0.1481], ["Ti", 0.5162, 0.4591, 0.9723], ["O", 0.4906, 0.7378, 0.8124], ["Sc", 0.4598, 0.5767, 0.1991], ["O", 0.0385, 0.8319, 0.3502], ["O", 0.2314, 0.7843, 0.0519], ["Sc", 0.515, 0.2981, 0.207], ["Ti", 0.533, 0.0056, 0.0357], ["O", 0.8458, 0.5536, 0.8517], ["O", 0.0506, 0.7258, 0.5771], ["O", 0.1308, 0.3889, 0.8196], ["O", 0.106, 0.1956, 0.4402], ["O", 0.2046, 0.9848, 0.1756], ["O", 0.0844, 0.2161, 0.6755], ["Ti", 0.7804, 0.4419, 0.1914], ["Ti", 0.1082, 0.1868, 0.8582], ["O", 0.3274, 0.8875, 0.8576], ["O", 0.8626, 0.9182, 0.552], ["O", 0.4887, 0.3095, 0.582], ["Ti", 0.9552, 0.6992, 0.266], ["Sc", 0.8258, 0.9917, 0.1937], ["O", 0.9204, 0.1287, 0.2751], ["Ti", 0.3692, 0.7836, 0.4417], ["O", 0.4569, 0.835, 0.0566], ["O", 0.4024, 0.0527, 0.6163], ["O", 0.7099, 0.2825, 0.2208], ["Ti", 0.0174, 0.8676, 0.5114], ["Sc", 0.6742, 0.9163, 0.4729], ["O", 0.256, 0.6245, 0.9032], ["O", 0.9508, 0.2497, 0.8916], ["Sc", 0.2275, 0.9686, 0.9953], ["Ti", 0.2313, 0.2828, 0.375], ["Ti", 0.733, 0.7383, 0.1276], ["Ti", 0.6931, 0.6206, 0.4854], ["O", 0.8344, 0.1104, 0.7152], ["Sc", 0.4309, 0.4585, 0.4879], ["O", 0.4921, 0.1578, 0.812], ["O", 0.7308, 0.0112, 0.3388], ["Ti", 0.3734, 0.7566, 0.9421], ["Ti", 0.0632, 0.3759, 0.6645], ["Sc", 0.9621, 0.431, 0.9208], ["O", 0.404, 0.3751, 0.8403], ["Ti", 0.1144, 0.5955, 0.5093], ["O", 0.9104, 0.4014, 0.2787], ["O", 0.7448, 0.7528, 0.4305], ["O", 0.5879, 0.9472, 0.8957], ["O", 0.3207, 0.1525, 0.4451], ["O", 0.8325, 0.3811, 0.052], ["O", 0.7064, 0.7031, 0.9826], ["O", 0.0903, 0.483, 0.0325], ["O", 0.2681, 0.4034, 0.4672], ["O", 0.0881, 0.6787, 0.1839], ["O", 0.973, 0.6007, 0.3937], ["O", 0.4558, 0.5979, 0.0085], ["O", 0.3799, 0.7376, 0.2627], ["O", 0.8744, 0.8233, 0.1794], ["O", 0.9183, 0.3948, 0.7276], ["O", 0.6007, 0.6919, 0.2157], ["Ti", 0.8762, 0.4515, 0.4431], ["O", 0.8151, 0.5393, 0.573], ["O", 0.832, 0.6072, 0.1831], ["Ti", 0.9853, 0.25, 0.3399], ["Ti", 0.1834, 0.6093, 0.0587], ["O", 0.2044, 0.2345, 0.986], ["O", 0.4683, 0.9975, 0.2084], ["O", 0.6389, 0.9027, 0.6679], ["O", 0.6018, 0.4522, 0.1151], ["O", 0.4069, 0.7999, 0.6024], ["O", 0.326, 0.2391, 0.2367], ["O", 0.8546, 0.2847, 0.4532], ["O", 0.7045, 0.2512, 0.8867], ["O", 0.5238, 0.6228, 0.4903], ["O", 0.4647, 0.4435, 0.3131], ["O", 0.6133, 0.4722, 0.8393], ["Sc", 0.6712, 0.7836, 0.8354], ["Ti", 0.5161, 0.8406, 0.2284], ["O", 0.0321, 0.4289, 0.5059], ["O", 0.6604, 0.8995, 0.137], ["O", 0.7268, 0.5033, 0.3725], ["O", 0.5364, 0.2022, 0.3612], ["Sc", 0.3258, 0.0597, 0.2805], ["O", 0.6601, 0.6478, 0.6781], ["Sc", 0.1988, 0.8213, 0.2398], ["Sc", 0.4658, 0.9562, 0.7493], ["Ti", 0.3669, 0.2116, 0.8996], ["Sc", 0.5597, 0.3125, 0.7542], ["O", 0.5901, 0.156, 0.0759], ["O", 0.2841, 0.9044, 0.3861], ["O", 0.2642, 0.1602, 0.7828], ["O", 0.251, 0.6611, 0.4466], ["Sc", 0.2331, 0.3488, 0.1159], ["O", 0.4163, 0.3351, 0.0495], ["O", 0.3818, 0.0695, 0.998], ["Ti", 0.49, 0.6704, 0.6607], ["Ti", 0.7554, 0.5083, 0.7358], ["O", 0.1582, 0.5258, 0.6503]]}, "structure_after_r2scan": {"lattice_angstrom": [[11.321, -0.072, 0.061], [-0.072, 11.275, 0.002], [0.061, 0.002, 11.327]], "sites_fractional": [["Sc", 0.2161, 0.1047, 0.596], ["O", 0.0952, 0.0372, 0.9068], ["Ti", 0.7945, 0.9574, 0.6922], ["O", 0.7206, 0.3486, 0.6829], ["Ti", 0.485, 0.1596, 0.5161], ["Sc", 0.7146, 0.1822, 0.3837], ["Sc", 0.2738, 0.494, 0.7857], ["O", 0.1165, 0.9651, 0.5746], ["O", 0.4035, 0.5378, 0.6634], ["O", 0.5207, 0.8597, 0.3923], ["O", 0.1221, 0.3242, 0.259], ["Ti", 0.7396, 0.2262, 0.0469], ["Ti", 0.8277, 0.2513, 0.7752], ["O", 0.6333, 0.0978, 0.5308], ["O", 0.8282, 0.861, 0.8043], ["O", 0.8188, 0.0981, 0.0535], ["O", 0.2806, 0.5281, 0.1502], ["Ti", 0.5184, 0.4602, 0.9752], ["O", 0.4908, 0.7363, 0.8125], ["Sc", 0.4559, 0.5769, 0.1999], ["O", 0.0378, 0.8314, 0.3514], ["O", 0.2322, 0.782, 0.0519], ["Sc", 0.5143, 0.2994, 0.2078], ["Ti", 0.5305, 0.0096, 0.0374], ["O", 0.848, 0.5521, 0.8517], ["O", 0.0433, 0.725, 0.5805], ["O", 0.132, 0.3868, 0.8185], ["O", 0.1058, 0.1934, 0.4393], ["O", 0.2075, 0.9812, 0.1751], ["O", 0.0868, 0.215, 0.6755], ["Ti", 0.7823, 0.4409, 0.1917], ["Ti", 0.1081, 0.1852, 0.8581], ["O", 0.3298, 0.8868, 0.8579], ["O", 0.86, 0.9176, 0.5482], ["O", 0.4912, 0.3085, 0.5841], ["Ti", 0.9525, 0.7008, 0.2666], ["Sc", 0.8251, 0.993, 0.1938], ["O", 0.9237, 0.1298, 0.2713], ["Ti", 0.3687, 0.7851, 0.4409], ["O", 0.4549, 0.837, 0.0576], ["O", 0.3998, 0.0511, 0.6161], ["O", 0.71, 0.2827, 0.2214], ["Ti", 0.0146, 0.866, 0.5118], ["Sc", 0.6726, 0.9156, 0.4712], ["O", 0.2595, 0.6213, 0.9049], ["O", 0.9512, 0.2483, 0.8895], ["Sc", 0.2272, 0.965, 0.9947], ["Ti", 0.2321, 0.2817, 0.3764], ["Ti", 0.7322, 0.7394, 0.1281], ["Ti", 0.6953, 0.6194, 0.486], ["O", 0.836, 0.1127, 0.7081], ["Sc", 0.4333, 0.4551, 0.4903], ["O", 0.4918, 0.1549, 0.8112], ["O", 0.7299, 0.014, 0.339], ["Ti", 0.3746, 0.7549, 0.9415], ["Ti", 0.0664, 0.3754, 0.6624], ["Sc", 0.9648, 0.4306, 0.9179], ["O", 0.4045, 0.372, 0.8407], ["Ti", 0.1108, 0.5976, 0.5115], ["O", 0.912, 0.4024, 0.278], ["O", 0.7441, 0.7525, 0.4259], ["O", 0.5877, 0.9486, 0.898], ["O", 0.3203, 0.1506, 0.445], ["O", 0.8339, 0.3812, 0.0511], ["O", 0.7082, 0.7058, 0.9824], ["O", 0.0911, 0.4802, 0.0311], ["O", 0.2705, 0.3962, 0.4766], ["O", 0.0847, 0.6796, 0.1827], ["O", 0.9714, 0.6008, 0.3931], ["O", 0.4582, 0.5991, 0.0118], ["O", 0.378, 0.7366, 0.2643], ["O", 0.8736, 0.8247, 0.1801], ["O", 0.9213, 0.3947, 0.726], ["O", 0.5979, 0.6924, 0.2139], ["Ti", 0.8776, 0.452, 0.4426], ["O", 0.8181, 0.5415, 0.5727], ["O", 0.8291, 0.608, 0.1858], ["Ti", 0.9866, 0.2506, 0.3401], ["Ti", 0.1818, 0.6087, 0.0595], ["O", 0.2054, 0.2359, 0.9842], ["O", 0.4703, 0.9994, 0.2082], ["O", 0.6384, 0.9054, 0.6687], ["O", 0.6044, 0.4518, 0.1156], ["O", 0.4088, 0.7961, 0.6], ["O", 0.3253, 0.2381, 0.2362], ["O", 0.8555, 0.2836, 0.452], ["O", 0.7059, 0.2496, 0.8845], ["O", 0.5275, 0.6194, 0.4908], ["O", 0.4613, 0.4433, 0.3133], ["O", 0.6133, 0.4722, 0.8392], ["Sc", 0.6687, 0.7878, 0.8376], ["Ti", 0.5155, 0.8406, 0.2251], ["O", 0.0334, 0.4294, 0.5045], ["O", 0.6611, 0.8999, 0.1377], ["O", 0.7269, 0.4993, 0.3754], ["O", 0.5351, 0.204, 0.3619], ["Sc", 0.326, 0.0592, 0.2802], ["O", 0.6619, 0.6498, 0.6776], ["Sc", 0.1989, 0.8188, 0.2417], ["Sc", 0.4674, 0.9641, 0.7523], ["Ti", 0.3642, 0.2115, 0.8976], ["Sc", 0.5618, 0.3115, 0.755], ["O", 0.5864, 0.1624, 0.0753], ["O", 0.2832, 0.9052, 0.3867], ["O", 0.2642, 0.1575, 0.7825], ["O", 0.2459, 0.663, 0.4464], ["Sc", 0.2343, 0.3489, 0.1166], ["O", 0.4155, 0.341, 0.0528], ["O", 0.3807, 0.0704, 0.999], ["Ti", 0.492, 0.6697, 0.6596], ["Ti", 0.7574, 0.5102, 0.7352], ["O", 0.1587, 0.5271, 0.6512]]}, "run_times": ["r²SCAN and HSE06 on the channel's crystal in our DFT code (8 atoms): 8 s on 16 vCPUs (Intel Xeon).", "melt, quench and vibrations of the glass with PET-MAD, 6 runs (112 atoms): 1,436 to 2,249 s each on 4 vCPUs (AMD EPYC, Intel Xeon).", "r²SCAN relaxation of the glass in our DFT code, 6 runs (112 atoms): 162 to 376 s each on 16 vCPUs (AMD EPYC, Intel Xeon).", "levels of the glass in our DFT code, once with HSE06 and twice with dielectric-dependent PBE0, 6 runs (112 atoms): 349 to 673 s each on 16 vCPUs (AMD EPYC, Intel Xeon).", "melt and quench of the insulator on the channel with PET-MAD, 10 runs (278 atoms): 983 to 1,704 s each on 16 vCPUs (AMD EPYC, Intel Xeon).", "r²SCAN relaxation of the stack in our DFT code, 10 runs (374 atoms): 190 to 573 s each on 16 vCPUs (AMD EPYC, Intel Xeon)."]}